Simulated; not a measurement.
{"material": "amorphous Al₇₅Si₂₅ oxide", "nominal_atomic_percent": {"Al": 28.57, "O": 61.9, "Si": 9.52}, "how_its_cells_were_made": "The learned potential PET-MAD-S 1.6 cooled 6 melts of about 98 atoms (starting temperature 3600 to 4400 K) at 78 to 96 K/ps, with its pressure corrected to DFT's, to 45% of their starting temperature, and then to 300 K in a few ps. VASP, in r²SCAN+rVV10 without spin, then relaxed each glass's atoms and volume at 0 K. Springs kept the hot anions from pairing. So fast a quench leaves more disorder than a real glass has, and the composition may really crystallise or unmix.", "cell": "Number 5 of 6. One cell's values scatter about the glass's.", "atoms_in_the_cell": {"Al": 28, "O": 62, "Si": 10}, "structure": {"method": "A learned potential's quench, last relaxed in r²SCAN+rVV10 by our DFT code.", "cubic_cell_side_angstrom": 10.316, "positions_angstrom": {"Al": [[0.48, 6.08, 3.37], [0.57, 2.03, 4.76], [2.47, 9.64, 1.02], [1.96, 2.59, 1.62], [6.61, 4.25, 2.59], [0.07, 6.89, 7.16], [3.77, 6.04, 3.46], [6.99, 9.44, 5.48], [9.76, 7.66, 1.29], [8.54, 4.03, 4.66], [6.09, 3.38, 10.25], [0.81, 2.78, 7.34], [8.86, 2.07, 9.43], [8.62, 4.33, 8.1], [6.0, 5.67, 4.95], [2.4, 4.91, 5.68], [2.03, 5.64, 0.66], [2.99, 4.1, 9.01], [1.91, 1.1, 9.37], [4.07, 8.2, 5.65], [7.81, 0.16, 1.4], [5.08, 9.38, 3.01], [4.75, 0.35, 8.94], [5.87, 7.94, 8.15], [2.58, 7.12, 8.03], [9.47, 9.75, 3.26], [5.03, 1.37, 1.56], [7.66, 9.92, 8.59]], "O": [[3.57, 2.45, 2.45], [7.12, 0.99, 5.68], [5.96, 5.47, 6.77], [1.71, 6.28, 6.68], [5.97, 9.42, 9.2], [7.27, 6.9, 4.76], [3.12, 10.21, 9.35], [0.41, 0.38, 8.92], [5.62, 2.95, 6.83], [2.06, 5.76, 3.99], [4.89, 1.59, 4.63], [3.45, 4.52, 7.2], [6.11, 2.77, 1.7], [1.83, 1.08, 0.81], [8.25, 1.16, 7.8], [8.51, 3.83, 2.68], [8.96, 8.79, 8.9], [5.4, 5.44, 3.2], [0.65, 2.74, 2.89], [1.18, 3.56, 5.79], [0.68, 8.67, 0.34], [6.99, 8.84, 7.09], [6.83, 4.13, 4.44], [4.14, 7.86, 7.46], [8.35, 3.51, 6.52], [7.89, 0.71, 10.1], [7.56, 3.4, 9.23], [10.31, 1.48, 6.48], [5.84, 7.46, 1.06], [9.88, 7.64, 3.3], [4.87, 0.56, 7.17], [3.97, 10.27, 1.93], [6.5, 6.63, 9.07], [9.5, 5.54, 4.48], [3.53, 3.86, 4.68], [8.43, 6.72, 0.7], [0.65, 6.18, 1.58], [8.87, 1.08, 2.53], [5.37, 9.18, 4.78], [2.24, 3.87, 0.43], [3.24, 8.1, 0.39], [2.48, 5.84, 9.28], [2.22, 2.55, 8.41], [8.25, 9.1, 4.36], [3.51, 5.89, 1.6], [4.17, 7.85, 2.88], [2.66, 9.1, 5.18], [9.96, 3.21, 8.51], [9.7, 2.58, 0.62], [9.68, 7.77, 5.9], [5.09, 1.69, 10.08], [9.1, 2.33, 4.69], [2.34, 1.35, 4.45], [4.85, 4.12, 9.08], [0.32, 0.14, 4.38], [8.84, 9.13, 1.72], [4.27, 6.53, 5.13], [1.06, 8.1, 8.18], [9.36, 5.83, 7.97], [1.7, 9.4, 2.66], [6.3, 0.1, 2.25], [6.53, 4.96, 0.83]], "Si": [[4.26, 7.34, 1.32], [5.58, 1.53, 6.12], [6.92, 6.45, 0.29], [9.42, 2.59, 2.17], [3.61, 2.4, 4.09], [5.07, 4.33, 7.42], [0.17, 9.11, 9.16], [8.63, 1.86, 6.32], [1.87, 9.99, 4.13], [8.8, 7.38, 4.64]]}}, "density": {"method": "The volume that VASP's r²SCAN+rVV10 gave after the learned potential's quench.", "known_error": "It was 4% from the measured density (root mean square) in 45 oxide glasses and dense films.", "g_per_cm3": 3.07}, "thermal_conductivity": {"method": "Calculated by the harmonic theory of Allen and Feldman, in r²SCAN+rVV10 without spin, by our plane-wave PAW DFT code. That relaxed the cell's atoms again at its volume, to 0.003 eV/Å, and found its force constants by perturbation theory, at 500 eV and Γ. They were interpolated to 4×4×4 wavevectors, with the long-ranged forces of the Born charges. A mode's diffusivity sums its couplings to the others by the heat flux, and we gave that sum's delta function a Gaussian's standard deviation of 1.6 meV, which is four spacings of the lower half of the modes. The modes have Bose–Einstein statistics, and the structure is frozen at every temperature. Anharmonicity, the long free paths of sound waves, any electrons' heat and a film's interfaces are left out.", "known_error": "It usually reads low, and it failed its check on films. For about 55 bulk oxide glasses at room temperature, it gave a median 0.8 of the measured value, and 0.65 to 1.1 for eight in ten. About a quarter of those were measured as diffusivities, which we multiplied by our own heat capacities. For 19 oxide and nitride films the median was 0.8 too, but that range was 0.5 to 1.6, and it predicted the changes between one laboratory's films no better than assuming none. In–Zn and In–Ga–Zn oxides read 0.45 to 0.75, and no oxide of Hf or Zr could be checked. Other temperatures are nearly unchecked, and the cold values can be much lower still, as Si₃N₄'s was at 100 K.", "at_300_k_w_per_m_k": 1.36, "along_x_y_and_z_at_300_k_w_per_m_k": [1.37, 1.28, 1.43], "by_temperature_w_per_m_k": {"100 K": 0.535, "150 K": 0.837, "200 K": 1.07, "250 K": 1.24, "300 K": 1.36, "400 K": 1.53, "500 K": 1.62, "600 K": 1.68}}, "dielectric_response": {"method": "Perturbation theory in r²SCAN+rVV10 by our DFT code, on a shifted 2×2×2 mesh, with the ions' part from the harmonic modes at Γ. One soft mode can dominate that part in a cell.", "known_error": "These weren't themselves checked against measurements. In 356 oxide cells both constants were a median 2% above those of a method in VASP, whose static constant erred by about 25% against measured oxides. That one was 1.6 to 1.8 times too high for five of nine films with much La or Zr, and only 0.4 to 0.6 of the four highest measured constants, those of Nb₂O₅, SrTa₂O₆, LaLuO₃ and a bismuth borate.", "electronic_dielectric_constant": 2.74, "static_dielectric_constant": 7.62, "mean_born_charges_e": {"Al": 2.8, "O": -1.78, "Si": 3.22}}, "run_times": ["r²SCAN+rVV10 relaxation, perturbation theory with a field and Allen–Feldman sums in our DFT code (100 atoms): 375 s on 16 vCPUs (AMD EPYC)."]}